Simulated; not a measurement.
{"formula": "CdHfTeO6", "space_group": "P-31c", "property": "relaxed structure and formation energy", "method": {"name": "r²SCAN", "program": "our DFT code", "known_error": "On oxides and halides in our tests, it missed measured formation enthalpies by 0.07 eV per atom and volumes by 1% on average. Its competing phases and elements may have used any of our builds. Put on one zero, their energies agreed within 0.13 meV per atom in nine of ten, but about one magnetic run in fifty ended in another state."}, "notes": ["A learned potential took the relaxation's first steps, and DFT finished it. No distortion of lower symmetry was looked for, except any that an order of spins or orbitals brings, so the crystal may be unstable against one.", "The values with spin–orbit coupling rest on a further run, with no atom moved. All the others leave it out. In our tests on six compounds, our DFT code and VASP differed by 0.01 eV per atom on average in the coupling's effect on the formation energy.", "The hull is built from a list of measured and predicted phases of these elements, in the same method. Most of those were relaxed by a learned potential and then loosely by DFT, which in a few left the potential's cell as it was.", "In our tests the cohesive energies of 22 transition metals missed by 0.4 eV per atom on average, and a compound carries its elements' errors in proportion.", "The formation energy is relative to hcp Cd, hcp Hf, trigonal Te and O₂ molecules.", "The gap in r²SCAN is typically 20 to 30% too narrow, by our tests."], "structure": {"cell": {"a": 5.35, "c": 9.468}, "sites": [["Cd", "2b", 0, 0, 0], ["Hf", "2c", "1/3", "2/3", 0.25], ["Te", "2d", "2/3", "1/3", 0.25], ["O", "12i", 0.0221, 0.3765, 0.6377]], "relaxed_in": "r²SCAN", "before_relaxation": {"source": "a calculated one from the Alexandria database", "space_group": "P-31c", "cell": {"a": 5.398, "c": 9.666}, "sites": [["Cd", "2b", 0, 0, 0], ["Hf", "2c", "1/3", "2/3", 0.25], ["Te", "2d", "2/3", "1/3", 0.25], ["O", "12i", 0.0193, 0.3764, 0.6386]]}}, "values": {"formation_energy_eV_per_atom": -2.02, "energy_above_hull_meV_per_atom": 45, "cohesive_energy_eV_per_atom": 4.99, "band_gap_eV": 2.84, "gap_is_direct": false, "least_direct_gap_eV": 3.09, "density_g_per_cm3": 7.28, "volume_Å3_per_atom": 13.04, "magnetic_order": "none", "formation_energy_with_spin_orbit_eV_per_atom": -2.009, "band_gap_with_spin_orbit_eV": 2.85, "least_direct_gap_with_spin_orbit_eV": 3.08, "dimensions_of_bonding": 3, "is_polar": false, "nearest_neighbours_Å": {"Te–O": 1.93, "Hf–O": 2.09, "Cd–O": 2.35}, "neighbours": {"Cd": "6 O at 2.35 Å [CdO₆ octahedron]", "Hf": "6 O at 2.09 Å [HfO₆ octahedron, angles 76 to 96°]", "Te": "6 O at 1.93 Å [TeO₆ octahedron, angles 83 to 93°]", "O": "1 Te at 1.93 Å, 1 Hf at 2.09 Å (Te–O–Hf 100°) and 1 Cd at 2.35 Å"}, "shortest_distances_of_other_pairs_Å": {"Cd–Hf": 3.89}, "lowest_mixture_of_other_formulas": [{"formula": "CdTeO4", "space_group": "Pbcn", "share_of_atoms": 0.667, "formation_energy_eV_per_atom": -1.19, "structure_is_by_analogy": true}, {"formula": "HfO2", "space_group": "P2_1/c", "share_of_atoms": 0.333, "formation_energy_eV_per_atom": -3.802, "structure_is_from": "the Materials Project"}], "energy_above_that_mixture_meV_per_atom": 41}, "notes_on_the_results": {"notes": ["Through its 6 O, Cd shares corners with 6 Hf and 6 Te. Through its 6 O, Hf shares edges with 3 Te, and corners with 6 Cd. Through its 6 O, Te shares edges with 3 Hf, and corners with 6 Cd.", "The crystal lies 45 meV per atom above another structure of this formula, one from our own calculations in space group P321. That structure has a formation energy of −2.065 eV per atom and 12.5 Å³ per atom, and is listed with 27 atoms in its primitive cell. On its own mesh of k-points, that structure's gap is 3.3 eV in r²SCAN.", "No moments survive from a start with parallel spins.", "The band gap is indirect, from M to Γ. The least direct gap lies at Γ."]}, "run_times": {"relaxation_and_ground_state": ["The learned potential PET-MAD, first guess at the structure, which DFT may not use (18 atoms): 5 s on 4 vCPUs (AMD EPYC).", "Our DFT code, r²SCAN single point, 3 runs (18 atoms): from 13 s (48 k-points) to 17 s (196 k-points) on 4 vCPUs (Intel Xeon), summing to 46 s.", "Our DFT code, r²SCAN relaxation (18 atoms, 48 k-points, 6 steps): 18 s on 4 vCPUs (Intel Xeon).", "Our DFT code, r²SCAN single point with band energies (18 atoms, 48 k-points, bands at 52 k-points): 6 s on 16 vCPUs (Intel Xeon).", "Our DFT code, r²SCAN single point with band energies (18 atoms, 48 k-points, bands at 9 k-points): 16 s on 4 vCPUs (Intel Xeon).", "Our DFT code, r²SCAN+SOC single point with band energies (18 atoms, 48 k-points, bands at 10 k-points): 18 s on 16 vCPUs (Intel Xeon).", "Together these used 12 vCPU-minutes."]}}